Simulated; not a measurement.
{"formula": "Tb4IrIn", "space_group": "F-43m", "property": "orbital make-up of the electronic states", "method": {"name": "r²SCAN, with Löwdin's projections of the states", "program": "our DFT code", "known_error": "In our tests on 61 crystals, our DFT code and VASP agreed within 0.05 eV on a centre and 1 point on a share nine times in ten, but another choice of orbitals often changes a share by 10 to 60% of itself, and typically moves a centre by 0.1 eV, or by 0.3 for an early metal's d and 0.7 for a metal's p."}, "notes": ["Our DFT code projects the states on free atoms' orbitals, made orthogonal by Löwdin's method, and our own script averages over energy, so counts and shares are approximate.", "A shell's centre is the mean energy of the middle 80% of its filled states, over all its element's atoms, and its marks are the means around their 10% and 90% points. Its count includes its share of the bonds, so a formally empty shell has one too.", "Energies are from the Fermi level, and states are counted down to −12 eV, or −17 for Tb 5d, In 5s and In 5p. A shell may have gaps between its marks, so its centre is a mean and needn't be a level. Weight in a distant band can pull a mark far out, and the centre too.", "Densities of states are of both spins, and are converged to about 5%, except beside narrow peaks and in dips. Those at the Fermi level are averaged over about 0.1 eV, so beside a steep edge they take in its tail.", "The rest of the states lies in shells that aren't named, such as most elements' outer s, or in no orbital, as between the atoms. Most metals' empty p shells aren't projected on, so their neighbours' counts and shares take in part of that weight.", "The d shell of Tb is wide enough to take in part of the neighbours' states, so its weight in the filled states and at the Fermi level can be too high.", "These states are calculated without spin–orbit coupling, which would split In 5p and Ir 5d.", "The remaining notes are on the crystal's structure and ground state.", "Tb is calculated as trivalent, with its 4f electrons held in the core, so their moment and levels are left out. Its PAW file is pslibrary's, regenerated with an added f projector that was set by agreement with VASP.", "The ground state's values with spin–orbit coupling are our DFT code's without it, plus the changes that VASP finds in r²SCAN, since our DFT code can't add it with our PAW files that hold 4f electrons in the core."], "values": {"filled_shells": {"Tb 5d": {"electrons_per_atom": 2.1, "centre_eV": -1.73, "lower_mark_eV": -3.9, "upper_mark_eV": -0.3}, "Ir 5d": {"electrons_per_atom": 8.1, "centre_eV": -2.8, "lower_mark_eV": -3.4, "upper_mark_eV": -1.9}, "In 5s": {"electrons_per_atom": 1.1, "centre_eV": -5.75, "lower_mark_eV": -7.7, "upper_mark_eV": -3.1}, "In 5p": {"electrons_per_atom": 2.4, "centre_eV": -2.09, "lower_mark_eV": -5.3, "upper_mark_eV": -0.4}}, "states_at_the_fermi_level_per_eV_per_atom": 0.61, "mean_states_per_eV_per_atom_in_ranges_from_the_fermi_level": {"−1.5 to 0 eV": 0.69, "−0.3 to 0 eV": 0.62, "0 to 0.3 eV": 0.64, "0 to 1.5 eV": 0.81}, "shares_at_the_fermi_level_percent": {"Tb 5d": 71, "In 5p": 10, "Ir 5d": 5, "the rest": 14}, "states_at_the_fermi_level_per_eV_per_atom_of_its_element": {"Tb 5d": 0.65, "Ir 5d": 0.18, "In 5s": 0.013, "In 5p": 0.38}}, "structure": {"cell": {"a": 13.662}, "sites": [["Tb", "16e", 0.0986, 0.0986, 0.0986], ["Tb", "24f", 0.3096, 0, 0], ["Tb", "24g", 0.559, 0.25, 0.25], ["Ir", "16e", 0.8911, 0.8911, 0.8911], ["In", "16e", 0.3326, 0.3326, 0.3326]], "relaxed_in": "r²SCAN", "starting_structure": "a calculated one from the Materials Project"}, "ground_state": {"method": "r²SCAN", "program": "our DFT code", "energy_above_hull_meV_per_atom": 0, "magnetic_order_without_4f_moments": "none"}, "notes_on_the_results": {"notes": ["Within 1.5 eV of the Fermi level the density of states, per eV and atom and averaged over about 0.1 eV, is highest (1.19) at +0.65 eV. It stays above half of that from +0.18 to +1.08 eV. Within 1.5 eV of the Fermi level it is lowest (0.28) at the lower end of that range."]}, "run_times": {"this_property": ["Our DFT code, r²SCAN single point with density of states (24 atoms, 5×5×5 k-mesh, 9×9×9 k-mesh for the density of states): 1.7 min on 16 vCPUs (AMD EPYC)."]}}